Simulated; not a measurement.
{"formula": "Mn2B", "space_group": "I4/mcm", "property": "core-level shift in X-ray photoemission", "of": {"line": "B 1s", "reference": "ZrB₂, in space group 191"}, "method": {"name": "r²SCAN without spin–orbit coupling, with a core electron lifted to the Fermi level on one atom in a supercell of 48 atoms, and the valence electrons relaxed (ΔSCF). Our own script subtracts the reference crystal's result", "program": "VASP 6.6.1", "known_error": "Our only tests on magnets were ten lines of Fe, Co, Ni, NiO, Co₃Sn₂S₂, CuBi₂O₄ and VN (to which r²SCAN gives moments), of which divalent Cu's lay 1.5 eV below the measured one, and the others from 0.7 below to 0.4 above, while in ionic oxides without moments most lines were about 1 eV too high."}, "notes": ["The spins were started in the crystal's ferrimagnetic order. The reference, ZrB₂, is calculated with no moments allowed, so any shift includes what the moments themselves do.", "A positive shift is a higher binding energy than the reference's. The initial-state part is from the level's depth in the ground state, and the screening part is positive where the hole is screened less well than in the reference. Satellites, vibrations and surfaces are left out.", "The level's depth is from the crystal's own cell, and the screening part from two runs of the supercell with the same settings, with the hole and without. There the hole's atom is a species of its own, and the others may have softer PAW files.", "The reference was calculated at its measured structure.", "The remaining notes are on the crystal's structure and ground state.", "r²SCAN can give a metal moments that are too large, or that the real one lacks, and can choose the wrong order."], "caution": "The crystal's structure or ground state is in some doubt; see the notes after the results.", "structure": {"cell": {"a": 5.097, "c": 4.229}, "sites": [["Mn", "8h", 0.1625, 0.6625, 0], ["B", "4a", 0, 0, 0.25]], "relaxed_in": "r²SCAN", "starting_structure": "a measured one from the Crystallography Open Database"}, "values": {"binding_energy_from_the_fermi_level_eV": 187.68, "binding_energy_shift_eV": -0.22, "initial_state_part_eV": 0.05, "screening_part_eV": -0.27, "counted_from": "the Fermi level", "reference_counted_from": "the Fermi level"}, "ground_state": {"method": "r²SCAN", "program": "our DFT code", "energy_above_hull_meV_per_atom": 40, "magnetic_order": "ferrimagnetic"}, "notes_on_the_results": {"notes": ["The remaining notes are on the crystal's structure and ground state.", "In its magnetic order, a distortion strains the crystal by up to 1.0% and shifts atoms by up to 0.01 Å, which is averaged out in the structure that is given."]}, "run_times": {"this_property": ["VASP, r²SCAN ground state with its core levels, 2 runs: 29 s (3 atoms, 8,379 k-points) and 2.5 min (6 atoms, 12×12×12 k-mesh, spin-polarised) on 16 vCPUs (AMD EPYC).", "VASP, r²SCAN ΔSCF core-level binding energy from a ground state and a core-hole run, 2 runs: 12 min (81 atoms, 48 k-points) and 38 min (48 atoms, 45 k-points, spin-polarised) on 16 vCPUs.", "Together these used 14 vCPU-hours.", "Its runs, timed or not, include those on its reference."]}}